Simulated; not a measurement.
{"formula": "La3AlC", "space_group": "Pm-3m", "property": "relaxed structure and formation energy", "method": {"name": "r²SCAN", "program": "dft", "known_error": "On alloys and other crystals with few anions or none in our tests, it missed measured formation enthalpies by 0.05 eV per atom and volumes by 1.5% on average."}, "notes": ["A learned potential took the relaxation's first steps, and DFT finished it. No distortion of lower symmetry was looked for, except any that an order of spins or orbitals brings, so the crystal may be unstable against one.", "The hull is built from a list of measured and predicted phases of these elements, in the same method. Most of those were relaxed by a learned potential and then loosely by DFT, which in a few left the potential's cell as it was.", "The states at the Fermi level are averaged over about 0.1 eV.", "The formation energy is relative to double hcp La, fcc Al and graphite.", "Our list of phases has no other structure of this formula, so none was compared."], "values": {"formation_energy_eV_per_atom": -0.283, "energy_above_hull_meV_per_atom": 37, "cohesive_energy_eV_per_atom": 4.88, "band_gap_eV": 0.0, "states_at_fermi_level_per_eV_per_atom": 0.62, "unenhanced_sommerfeld_coefficient_mJ_per_K2_per_mol_of_atoms": 1.46, "density_g_per_cm3": 5.32, "volume_Å3_per_atom": 28.44, "magnetic_order": "none", "dimensions_of_bonding": 3, "is_polar": false, "nearest_neighbours_Å": {"La–C": 2.61, "La–Al": 3.69}, "neighbours": {"La": "2 C at 2.61 Å (180° apart), 8 La at 3.69 Å and 4 Al at 3.69 Å", "Al": "12 La at 3.69 Å [cuboctahedron]", "C": "6 La at 2.61 Å [CLa₆ octahedron]"}, "lowest_mixture_of_other_formulas": [{"formula": "La2C", "space_group": "R-3m", "share_of_atoms": 0.6, "formation_energy_eV_per_atom": -0.223, "structure_is_by_analogy": true}, {"formula": "LaAl", "space_group": "Cmcm", "share_of_atoms": 0.4, "formation_energy_eV_per_atom": -0.466, "structure_is_from": "the Materials Project"}], "energy_above_that_mixture_meV_per_atom": 37}, "structure": {"cell": {"a": 5.219}, "sites": [["La", "3c", 0, 0.5, 0.5], ["Al", "1a", 0, 0, 0], ["C", "1b", 0.5, 0.5, 0.5]], "relaxed_in": "r²SCAN", "before_relaxation": {"source": "a calculated one from the Materials Project", "space_group": "Pm-3m", "cell": {"a": 5.205}, "sites": [["La", "3c", 0, 0.5, 0.5], ["Al", "1a", 0, 0, 0], ["C", "1b", 0.5, 0.5, 0.5]]}}, "notes_on_the_results": {"notes": ["The relaxed crystal is itself among the listed phases, one from the Materials Project, and the Materials Project or the COD lists a sample in its space group.", "No lower state came from starting with parallel spins."]}, "run_times": {"relaxation_and_ground_state": ["r²SCAN single point, 5 runs (5 atoms): from 2 s (256 k-points, light settings) to 6 s (256 k-points, spin-polarised, light settings) on 4 vCPUs (AMD EPYC), summing to 20 s.", "r²SCAN relaxation (5 atoms, 7×7×7 k-mesh, 5 steps): 9 s on 4 vCPUs (AMD EPYC).", "r²SCAN single point with band energies (5 atoms, 500 k-points, bands at 78 k-points): 5 s on 4 vCPUs (AMD EPYC).", "Together these used 2.3 vCPU-minutes."]}}